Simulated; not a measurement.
{"material": "amorphous Si₆₃Mg₃₇ oxynitride with 30% N", "nominal_atomic_percent": {"Mg": 15.31, "N": 17.59, "O": 41.04, "Si": 26.06}, "how_its_cells_were_made": "The learned potential PET-MAD-S 1.6 cooled 6 melts of about 102 atoms (starting temperature 3400 to 4000 K) at 75 to 88 K/ps, with its pressure corrected to DFT's, to 45% of their starting temperature, and then to 300 K in a few ps. VASP, in r²SCAN+rVV10 without spin, then relaxed each glass's atoms and volume at 0 K. Springs kept the hot anions from pairing. So fast a quench leaves more disorder than a real glass has, and the composition may really crystallise or unmix.", "cell": "Number 2 of 6. One cell's values scatter about the glass's.", "atoms_in_the_cell": {"Mg": 15, "N": 18, "O": 40, "Si": 26}, "structure": {"method": "A learned potential's quench, last relaxed in r²SCAN+rVV10 by our DFT code.", "cubic_cell_side_angstrom": 10.655, "positions_angstrom": {"Mg": [[6.57, 9.55, 1.83], [0.05, 4.31, 8.14], [1.63, 1.32, 8.75], [7.93, 6.73, 2.93], [6.54, 3.35, 5.66], [3.14, 7.26, 6.2], [4.72, 2.89, 9.53], [2.23, 10.28, 5.93], [7.39, 3.85, 8.58], [7.64, 6.66, 10.07], [7.8, 1.67, 2.16], [5.83, 7.11, 7.98], [4.25, 1.83, 6.32], [2.53, 6.38, 9.02], [4.36, 8.04, 3.21]], "N": [[10.1, 5.92, 6.4], [5.21, 3.32, 7.47], [1.46, 8.37, 5.38], [4.93, 9.84, 4.18], [5.11, 7.89, 6.18], [0.78, 2.34, 10.31], [9.74, 8.66, 6.93], [7.64, 7.03, 5.91], [9.12, 10.54, 8.9], [8.9, 1.53, 0.54], [10.06, 9.51, 0.86], [1.21, 5.96, 4.22], [2.37, 8.12, 2.6], [2.97, 3.79, 3.32], [2.44, 1.73, 5.32], [4.37, 10.44, 6.81], [9.16, 5.2, 3.71], [3.36, 3.41, 0.36]], "O": [[7.12, 9.72, 5.87], [4.45, 9.38, 9.43], [0.42, 3.69, 5.1], [9.28, 7.43, 9.84], [0.95, 2.71, 7.46], [6.24, 0.46, 8.67], [10.42, 8.05, 3.28], [6.25, 0.71, 2.41], [7.28, 8.68, 8.13], [0.63, 8.99, 9.27], [9.22, 2.47, 3.34], [10.49, 1.26, 5.33], [1.57, 7.08, 7.54], [5.66, 5.24, 5.75], [3.7, 6.42, 4.37], [3.2, 7.47, 10.56], [8.1, 8.64, 2.51], [9.6, 10.65, 3.23], [6.14, 7.01, 3.66], [1.0, 10.64, 7.48], [1.1, 1.67, 3.01], [7.42, 5.88, 1.16], [7.44, 3.6, 2.19], [2.63, 5.62, 1.55], [6.35, 3.83, 10.33], [1.52, 4.8, 9.43], [5.01, 8.61, 1.37], [9.23, 3.61, 9.3], [3.08, 4.55, 5.95], [0.8, 7.12, 0.53], [8.11, 4.11, 6.52], [7.49, 9.92, 10.64], [5.58, 1.88, 4.77], [3.66, 1.24, 8.93], [4.13, 5.95, 7.85], [5.12, 4.72, 1.9], [7.58, 5.84, 8.23], [9.88, 3.94, 1.22], [5.76, 7.21, 9.9], [3.74, 1.28, 2.92]], "Si": [[2.57, 2.12, 3.65], [8.37, 5.71, 6.75], [7.45, 10.07, 8.98], [1.85, 3.57, 10.41], [4.68, 8.19, 10.53], [9.6, 9.2, 2.49], [0.95, 2.36, 5.91], [0.38, 7.51, 6.51], [4.63, 0.02, 8.46], [3.56, 4.31, 1.77], [8.04, 8.56, 6.59], [1.29, 7.68, 3.81], [10.34, 1.34, 3.72], [9.04, 3.97, 2.61], [10.46, 5.17, 4.79], [10.49, 8.2, 10.46], [5.4, 9.53, 5.75], [9.09, 10.64, 0.01], [9.82, 2.82, 10.62], [5.14, 0.76, 3.61], [6.01, 6.8, 5.22], [6.53, 4.53, 1.14], [2.24, 7.17, 1.27], [10.43, 9.76, 8.09], [2.73, 5.14, 4.4], [4.46, 4.7, 6.86]]}}, "density": {"method": "The volume that VASP's r²SCAN+rVV10 gave after the learned potential's quench.", "known_error": "It was 4% from the measured density (root mean square) in 45 oxide glasses and dense films.", "g_per_cm3": 2.73}, "thermal_conductivity": {"method": "Calculated by the harmonic theory of Allen and Feldman, in r²SCAN+rVV10 without spin, by our plane-wave PAW DFT code. That relaxed the cell's atoms again at its volume, to 0.003 eV/Å, and found its force constants by perturbation theory, at 500 eV and Γ. They were interpolated to 4×4×4 wavevectors, with the long-ranged forces of the Born charges. A mode's diffusivity sums its couplings to the others by the heat flux, and we gave that sum's delta function a Gaussian's standard deviation of 1.5 meV, which is four spacings of the lower half of the modes. The modes have Bose–Einstein statistics, and the structure is frozen at every temperature. Anharmonicity, the long free paths of sound waves, any electrons' heat and a film's interfaces are left out.", "known_error": "It usually reads low, and it failed its check on films. For about 55 bulk oxide glasses at room temperature, it gave a median 0.8 of the measured value, and 0.65 to 1.1 for eight in ten. About a quarter of those were measured as diffusivities, which we multiplied by our own heat capacities. For 19 oxide and nitride films the median was 0.8 too, but that range was 0.5 to 1.6, and it predicted the changes between one laboratory's films no better than assuming none. In–Zn and In–Ga–Zn oxides read 0.45 to 0.75, and no oxide of Hf or Zr could be checked. Other temperatures are nearly unchecked, and the cold values can be much lower still, as Si₃N₄'s was at 100 K.", "at_300_k_w_per_m_k": 1.07, "along_x_y_and_z_at_300_k_w_per_m_k": [1.19, 0.998, 1.03], "by_temperature_w_per_m_k": {"100 K": 0.477, "150 K": 0.71, "200 K": 0.874, "250 K": 0.99, "300 K": 1.07, "400 K": 1.18, "500 K": 1.25, "600 K": 1.29}}, "dielectric_response": {"method": "Perturbation theory in r²SCAN+rVV10 by our DFT code, on a shifted 2×2×2 mesh, with the ions' part from the harmonic modes at Γ. One soft mode can dominate that part in a cell.", "known_error": "These weren't themselves checked against measurements. In 356 oxide cells both constants were a median 2% above those of a method in VASP, whose static constant erred by about 25% against measured oxides. That one was 1.6 to 1.8 times too high for five of nine films with much La or Zr, and only 0.4 to 0.6 of the four highest measured constants, those of Nb₂O₅, SrTa₂O₆, LaLuO₃ and a bismuth borate.", "electronic_dielectric_constant": 2.88, "static_dielectric_constant": 7.0, "mean_born_charges_e": {"Mg": 2.03, "N": -2.1, "O": -1.81, "Si": 3.07}}, "run_times": ["r²SCAN+rVV10 relaxation, perturbation theory with a field and Allen–Feldman sums in our DFT code (99 atoms): 451 s on 16 vCPUs (AMD EPYC)."]}